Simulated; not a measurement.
{"formula": "Mn2ScInO6", "space_group": "R3", "property": "magnetic ordering temperature, exchange couplings and magnons", "method": {"name": "r²SCAN linear response, with a classical Monte Carlo", "program": "The DFT code and UppASD 6.0.2"}, "notes": ["The spins are turned slightly, with all the electrons free to relax, and the energy is mapped on E = −Σ J e·e over pairs of unit vectors, so a positive J favours parallel spins.", "The magnons are from linear spin-wave theory without anisotropy.", "The response leaves out the U with which the crystal was relaxed.", "The Curie–Weiss temperature is much rougher than an ordering temperature, and can have the wrong sign where couplings compete.", "A coupling's neighbours are the number of such pairs that an atom of its first site has, on average.", "An element's sites are numbered as they come in the structure.", "The remaining notes are on the crystal's structure and ground state.", "In our tests on oxides, the gap in r²SCAN with a U missed measured ones by 0.5 eV on average, and was about as often too wide as too narrow.", "r²SCAN+U can choose the wrong magnetic order, or give one to a crystal that really has none."], "values": {"curie_temperature_K": 88, "mean_field_temperature_K": 146, "curie_weiss_temperature_K": 130, "model_keeps_the_order": true, "magnon_bandwidth_meV": 44, "spin_wave_stiffness_meV_Å2": 28, "exchange_stiffness_pJ_per_m": 0.81, "mean_spins_with_what_they_induce_μB": {"Mn1": 3.34, "Mn2": 4.67}, "chief_couplings": [{"pair": "Mn1–Mn2", "distance_Å": 3.72, "neighbours": 3, "J_meV": 3.3}, {"pair": "Mn1–Mn2", "distance_Å": 3.94, "neighbours": 3, "J_meV": 10.8}, {"pair": "Mn2–Mn2", "distance_Å": 5.25, "neighbours": 6, "J_meV": -0.7}, {"pair": "Mn2–Mn2", "distance_Å": 7.66, "neighbours": 6, "J_meV": -1.0}]}, "structure": {"cell": {"a": 5.246, "c": 14.067}, "sites": [["Mn", "3a", 0, 0, 0], ["Mn", "3a", 0, 0, 0.4871], ["Sc", "3a", 0, 0, 0.6983], ["In", "3a", 0, 0, 0.2081], ["O", "9b", 0.0086, 0.2935, 0.0876], ["O", "9b", 0.0046, 0.6251, 0.2627]], "relaxed_in": "r²SCAN+U (U = 1.7 eV on Mn)", "starting_structure": "a calculated one from the Alexandria database"}, "ground_state": {"method": "r²SCAN+U", "program": "dft", "energy_above_hull_meV_per_atom": 59, "magnetic_order": "ferromagnetic"}, "notes_on_the_results": {"notes": ["In this calculation it is an insulator.", "All of one atom's couplings add up to: Mn1 +41.7, Mn2 +33.1 meV. The model fades them out between 7 and 14 Å, and each sum is of the faded ones, though the chief couplings are given whole.", "In the model this order is stable against every small turn, so no spiral, canting or other order lies lower.", "The response is on a k-mesh of 343 points, with a smearing of 0.05 eV.", "With the same couplings, quantum spins that all had one S would have mean-field and Curie–Weiss temperatures (S + 1)/S times as large as these classical ones. But the model's moments differ in size, and if the real spins do too, no such factor holds.", "For Cr, Mn, Fe and Ni, r²SCAN's couplings are usually too strong (judging by Alaei et al., arXiv:2504.15764). Classical spins order too low, which partly hides that in the temperature."]}, "run_times": {"this_property": ["r²SCAN single point (10 atoms, 5×5×5 k-mesh, spin-polarised, light settings): 13 s on 4 vCPUs (AMD EPYC).", "r²SCAN single point with exchange couplings (10 atoms, 7×7×7 k-mesh, spin-polarised): 1.7 min on 16 vCPUs (Intel Xeon).", "UppASD, classical Heisenberg Monte Carlo temperature scan with the model's ground state and spin waves (2 spins and 200 couplings per cell, supercells of some thousands of spins): 94 s on 2 vCPUs (Intel Xeon).", "Together these used 31 vCPU-minutes."]}}